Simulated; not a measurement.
{"material": "A free film of rutile (P4₂/mnm) TiO2 with (110) faces, 6 layers of cations thick, in a 2×1 cell, at its crystal's own lattice, bare, doped with 1 × (1 Ba for Ti and 1 O vacancy) in the cell", "series": ["A free film of rutile (P4₂/mnm) TiO2 with (110) faces, 6 layers of cations thick, in a 2×1 cell, at its crystal's own lattice, bare, doped with 1 × (a dopant's neutral group) in the cell. What changes is the dopant.", "A free film of TiO2, 6 layers of cations thick, with 4 in each, at its crystal's own lattice, doped with 1 × (1 Ba for Ti and 1 O vacancy) in the cell. What changes is the phase and its face."], "method": "Plane-wave PAW DFT in VASP 6.6.1, with static nuclei and a 600 eV cutoff, on a neutral periodic film of Ti23BaO47 with 14 Å of vacuum and a dipole correction. It was cut from the crystal's r²SCAN+rVV10 structure (indexed on a cell of 4.584, 4.584 and 2.951 Å at 90.0°, 90.0° and 90.0°), with a face of 5.901 × 6.483 Å at 90.0°. Energies are on a 2×1 k-mesh that is shifted off Γ. Levels are on a 2×2 one with Γ, which can miss a band's edge, and so are HSE06's energies, as differences from r²SCAN+rVV10's. One-shot HSE06 is HSE06's energy and levels on r²SCAN+rVV10's orbitals, without self-consistency. There is no vibrational energy, substrate or electrode. The cell has 24 cation sites, 4 in each layer, so the dopants aren't dilute. At each depth the learned potential PET-MAD, with an electrostatic term of ours, searched their sites and surroundings, from the undoped film's r²SCAN+rVV10 structure. The dopants stay in the named layers of cations, or for an anion beside them, and anything that only balances their charge may lie about a layer further. The middle is only 2 layers under a face's, so it isn't the bulk. It is both central layers, which dopants may share, so the sign of the vacuum's step there can depend on which the search took. r²SCAN+rVV10 relaxed the lowest few, with every atom free and steps from PET-MAD, and the other functionals' values are single points on the lowest that keeps the phase, or failing that the lowest. For the solution energy the undoped film takes up 1 cation of rock-salt BaO and gives off 1 cation of rutile TiO2. By our own mark, a doped film keeps its phase if the bonds of the half of its cations that lie furthest from the dopants are, as vectors, within 0.16 Å of the undoped film's on average.", "known_errors": ["r²SCAN+rVV10's segregation energies, against 4 estimated from annealed surfaces (Y in ZrO2 and Al2O3, Ca in MgO and Mg in Al2O3): 143% off on average (our mark is 50%), and 3 are too large in size; 4 of 4 have the right sign. This missed our marks. Their trends across dopants, and the solution energies, are unchecked.", "The crystals' ionisation energies in HSE06, one-shot or self-consistent, against 9 from photoemission on oxides and GaN: 7% off on average (our mark is 10%), and 3 are too large in size; the changes between them are 71% off (mark 50%), and 24 of 27 go the right way. This missed our marks.", "A search with twice the effort, from another seed, found a lower form, by over 0.05 eV a cell, in 3 of 35 of the dopants' depths that keep their phase. The largest gain was 1.05 eV a cell, or 70% of their mean solution energy.", "In PBEsol, Quantum ESPRESSO's energies for each area differ from VASP's by 1.1% on average, in 82 of our bare films.", "On average over the 83 of our bare TiO2 films that had both, one-shot HSE06 differs from self-consistent HSE06 by 1.2% in the energy for each area, -0.04 eV (-0.4%) in the ionisation energy and +0.40 eV (+10.1%) in the gap.", "All these functionals put the anatase, brookite and α-PbO₂-type crystals under rutile, but calorimetry has the first two 27 and 7 meV per cation over it (Ranade et al., 2002), so comparisons of TiO2's phases are biased against rutile.", "A dopant's own empty level may be further off. One-shot gaps are wider than self-consistent ones by 10% in TiO2, 32% in CeO2, and within 5% of them in our other compounds that had both.", "A doped film often has several nearly tied forms, and which is lowest can change the vacuum's step by 1 eV, or as much as its whole size."], "doubts": ["Some of these results are doubtful; see the notes after them."], "thickness_at_the_crystal's_density_nm": 1.94, "segregation_energy_eV_per_Ba": {"about": "The film's energy with the dopants there, over that with them in its middle.", "in the top layer": {"r²SCAN+rVV10": -1.526, "r²SCAN": -1.465, "PBEsol": -1.412, "LDA": -1.731, "one-shot HSE06": -1.568, "methods_agree_on_the_sign": "yes"}, "in the second layer": {"r²SCAN+rVV10": -0.721, "r²SCAN": -0.739, "PBEsol": -0.729, "LDA": -0.755, "one-shot HSE06": -0.861, "methods_agree_on_the_sign": "yes"}}, "about_the_edges": "Against the vacuum beside each face. The film's own edges are its last filled and first empty levels, wherever in the film they lie.", "the_undoped_film's_own_edges_eV": {"r²SCAN+rVV10": {"top": {"ionisation_energy": 7.62, "electron_affinity": 5.25}, "bottom": {"ionisation_energy": 7.62, "electron_affinity": 5.26}, "gap": 2.36}, "one-shot HSE06": {"top": {"ionisation_energy": 8.31, "electron_affinity": 4.34}, "bottom": {"ionisation_energy": 8.31, "electron_affinity": 4.35}, "gap": 3.97}}, "about_the_sites": "Coordinations are Hoppe's effective ones, with their weighted bond lengths, and charges are Bader's. A vacancy's place is the undoped film's O site that is left over when the others are paired with the doped film's anions. Those often move so that two or more sites share the vacancy, and another of them, a few Å away, could then as well have been given.", "with_the_dopants": {"in the top layer": {"search": "PET-MAD relaxed 575 starts, of which 0 left the phase, and r²SCAN+rVV10 relaxed 2. Of PET-MAD's starts, 3 came from the forms that like dopants or hosts take. The others ended +0.00 eV from this one.", "r²SCAN+rVV10_change_in_the_bonds_far_from_them_A": 0.02, "that_change_in_each_layer_from_the_top_A": [1.16, 0.16, 0.07, 0.03, 0.01, 0.01], "solution_energy_eV_per_Ba": {"r²SCAN+rVV10": -0.508, "r²SCAN": -0.47, "PBEsol": -0.615, "LDA": -0.856, "one-shot HSE06": -0.544, "methods_agree_on_the_sign": "yes"}, "change_from_the_undoped_film_in_the_top's_vacuum_over_the_bottom's_eV": {"r²SCAN+rVV10": -1.28, "r²SCAN": -1.28, "PBEsol": -1.2, "LDA": -1.16}, "the_film's_own_edges_eV": {"r²SCAN+rVV10": {"top": {"ionisation_energy": 6.37, "electron_affinity": 4.14}, "bottom": {"ionisation_energy": 7.65, "electron_affinity": 5.42}, "gap": 2.23}, "one-shot HSE06": {"top": {"ionisation_energy": 7.06, "electron_affinity": 3.24}, "bottom": {"ionisation_energy": 8.34, "electron_affinity": 4.52}, "gap": 3.82}}, "r²SCAN+rVV10_sites": [{"what": "Ba", "depth_under_the_top_layer_A": -0.1, "coordination": 7.0, "bond_A": 2.634, "bader_charge_e": 1.6}, {"what": "O vacancy", "depth_under_the_top_layer_A": 0.02, "distances_to_those_before_A": [1.38]}]}, "in the second layer": {"search": "PET-MAD relaxed 721 starts, of which 0 left the phase, and r²SCAN+rVV10 relaxed 3. Of PET-MAD's starts, 5 came from the forms that like dopants or hosts take. The others ended +0.62 and +0.93 eV from this one.", "r²SCAN+rVV10_change_in_the_bonds_far_from_them_A": 0.05, "that_change_in_each_layer_from_the_top_A": [0.13, 1.15, 0.21, 0.1, 0.03, 0.01], "solution_energy_eV_per_Ba": {"r²SCAN+rVV10": 0.296, "r²SCAN": 0.257, "PBEsol": 0.068, "LDA": 0.12, "one-shot HSE06": 0.163, "methods_agree_on_the_sign": "yes"}, "change_from_the_undoped_film_in_the_top's_vacuum_over_the_bottom's_eV": {"r²SCAN+rVV10": 0.31, "r²SCAN": 0.31, "PBEsol": 0.29, "LDA": 0.29}, "the_film's_own_edges_eV": {"r²SCAN+rVV10": {"top": {"ionisation_energy": 7.95, "electron_affinity": 5.63}, "bottom": {"ionisation_energy": 7.64, "electron_affinity": 5.32}, "gap": 2.32}, "one-shot HSE06": {"top": {"ionisation_energy": 8.65, "electron_affinity": 4.71}, "bottom": {"ionisation_energy": 8.34, "electron_affinity": 4.41}, "gap": 3.93}}, "r²SCAN+rVV10_sites": [{"what": "Ba", "depth_under_the_top_layer_A": 3.32, "coordination": 10.4, "bond_A": 2.82, "bader_charge_e": 1.63}, {"what": "O vacancy", "depth_under_the_top_layer_A": 3.5, "distances_to_those_before_A": [0.32]}]}, "in the middle": {"search": "PET-MAD relaxed 577 starts, of which 6 left the phase, and r²SCAN+rVV10 relaxed 3. Of PET-MAD's starts, 5 came from the forms that like dopants or hosts take. The others ended +0.01 and +0.13 eV from this one.", "r²SCAN+rVV10_change_in_the_bonds_far_from_them_A": 0.04, "that_change_in_each_layer_from_the_top_A": [0.05, 0.2, 0.97, 0.15, 0.04, 0.02], "solution_energy_eV_per_Ba": {"r²SCAN+rVV10": 1.017, "r²SCAN": 0.996, "PBEsol": 0.797, "LDA": 0.875, "one-shot HSE06": 1.024, "methods_agree_on_the_sign": "yes"}, "change_from_the_undoped_film_in_the_top's_vacuum_over_the_bottom's_eV": {"r²SCAN+rVV10": -0.66, "r²SCAN": -0.66, "PBEsol": -0.6, "LDA": -0.59}, "the_film's_own_edges_eV": {"r²SCAN+rVV10": {"top": {"ionisation_energy": 7.11, "electron_affinity": 5.34}, "bottom": {"ionisation_energy": 7.77, "electron_affinity": 6.0}, "gap": 1.77}, "one-shot HSE06": {"top": {"ionisation_energy": 7.8, "electron_affinity": 4.43}, "bottom": {"ionisation_energy": 8.46, "electron_affinity": 5.09}, "gap": 3.37}}, "r²SCAN+rVV10_sites": [{"what": "Ba", "depth_under_the_top_layer_A": 6.69, "coordination": 10.2, "bond_A": 2.823, "bader_charge_e": 1.62}, {"what": "O vacancy", "depth_under_the_top_layer_A": 6.69, "distances_to_those_before_A": [0.36]}]}}, "r²SCAN+rVV10_structure_with_the_dopants_in_the_top_layer": {"cell_A": [[5.901, 0.0, 0.0], [0.0, 6.483, 0.0], [0.0, 0.0, 32.9]], "fractional_positions": {"O": "0.2877 0.9555 0.7877; 0.7452 0.9553 0.7876; 0.7524 0.3231 0.7607; 0.2802 0.3229 0.7607; 0.0168 0.6581 0.7515; 0.0157 0.0701 0.7128; 0.5154 0.0113 0.7116; 0.0147 0.4761 0.6829; 0.5150 0.5033 0.6823; 0.7734 0.8108 0.6528; 0.2566 0.8103 0.6527; 0.2711 0.1982 0.6470; 0.7589 0.1979 0.6470; 0.0159 0.5112 0.6073; 0.5146 0.5121 0.6067; 0.0153 0.9975 0.5900; 0.5151 0.9896 0.5899; 0.7641 0.3019 0.5496; 0.2665 0.3018 0.5495; 0.7651 0.6961 0.5477; 0.2653 0.6962 0.5476; 0.0150 0.0004 0.5121; 0.5153 0.0013 0.5120; 0.0151 0.4955 0.4882; 0.5152 0.4957 0.4879; 0.2653 0.8032 0.4509; 0.7652 0.8032 0.4509; 0.2651 0.1914 0.4504; 0.7652 0.1913 0.4504; 0.5152 0.4979 0.4110; 0.0152 0.4981 0.4108; 0.0151 0.9965 0.3905; 0.5150 0.9966 0.3904; 0.7653 0.2987 0.3506; 0.2650 0.2987 0.3506; 0.7651 0.6956 0.3504; 0.2649 0.6956 0.3503; 0.5150 0.9974 0.3127; 0.0150 0.9974 0.3127; 0.5152 0.4961 0.2898; 0.0151 0.4961 0.2898; 0.2651 0.8079 0.2480; 0.7651 0.8079 0.2480; 0.2651 0.1844 0.2478; 0.7651 0.1844 0.2478; 0.0152 0.4965 0.2124; 0.5152 0.4965 0.2123", "Ti": "0.0165 0.9258 0.7622; 0.5162 0.1211 0.7608; 0.0162 0.3757 0.7344; 0.0159 0.0101 0.6528; 0.5158 0.0094 0.6522; 0.7524 0.5086 0.6454; 0.2695 0.5087 0.6437; 0.7655 0.9992 0.5526; 0.2650 0.9992 0.5524; 0.0153 0.4999 0.5467; 0.5155 0.4996 0.5444; 0.5151 0.9979 0.4548; 0.0151 0.9974 0.4547; 0.7669 0.4974 0.4470; 0.2639 0.4974 0.4469; 0.7649 0.9986 0.3554; 0.2650 0.9986 0.3553; 0.5151 0.4982 0.3453; 0.0151 0.4982 0.3450; 0.5150 0.9962 0.2583; 0.0150 0.9962 0.2583; 0.2653 0.4960 0.2445; 0.7651 0.4960 0.2445", "Ba": "0.5162 0.6453 0.7565"}}, "notes_on_the_results": {"doubts": ["PET-MAD hasn't shown that the film with the dopants in the second layer returns to its phase with the host's own atoms put back, so its values may include a lasting rearrangement of the host.", "PET-MAD hasn't shown that the film with the dopants in the middle returns to its phase with the host's own atoms put back, so its values may include a lasting rearrangement of the host."]}, "run_times": ["a crystal's r²SCAN+rVV10 relaxation in VASP, with steps from PET-MAD, 3 runs (2 to 6 atoms): 82 to 370 s each on 8 vCPUs (AMD EPYC, Intel Xeon).", "a search of the faces with the learned potential PET-MAD, 4 runs (36 to 72 atoms): 146 to 462 s each on 16 vCPUs (AMD EPYC).", "a film's r²SCAN+rVV10 relaxation in VASP, with steps from PET-MAD, 18 runs (36 to 72 atoms): 999 to 2,358 s each on 16 vCPUs (AMD EPYC, Intel Xeon).", "a crystal's r²SCAN+rVV10 relaxation in VASP, with steps from PET-MAD, 2 runs (12 to 24 atoms): 394 to 976 s each on 16 vCPUs (AMD EPYC, Intel Xeon).", "a search of the dopants' sites with the learned potential PET-MAD, 12 runs (71 atoms): 172 to 818 s each on 32 vCPUs (AMD EPYC, Intel Xeon).", "a search of the dopants' sites with the learned potential PET-MAD, 4 runs (71 atoms): 39 to 138 s each on 8 vCPUs (AMD EPYC, Intel Xeon).", "a film's single points in VASP, in r²SCAN+rVV10, r²SCAN, PBEsol and the LDA, with Bader's charges by critic2, 4 runs (71 to 72 atoms): 1,762 to 3,639 s each on 16 vCPUs (AMD EPYC, Intel Xeon).", "a film's one-shot HSE06 single point in VASP, after one in r²SCAN+rVV10, 4 runs (71 to 72 atoms): 2,162 to 2,976 s each on 16 vCPUs (AMD EPYC).", "a crystal's single points in VASP, in r²SCAN+rVV10, r²SCAN, PBEsol and the LDA, with Bader's charges by critic2, 3 runs (2 to 12 atoms): 107 to 170 s each on 8 vCPUs (AMD EPYC).", "a crystal's one-shot HSE06 single point in VASP, after one in r²SCAN+rVV10, 3 runs (2 to 12 atoms): 40 to 351 s each on 8 vCPUs (AMD EPYC)."]}